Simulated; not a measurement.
{"formula": "Ca5YPt6", "space_group": "Cmmm", "property": "electric field gradients and quadrupole couplings", "method": {"name": "r²SCAN", "program": "dft", "known_error": "These runs use's own PAW data, which differ from the ground state's."}, "notes": ["The gradients are for atoms at rest. Vzz is the tensor's principal value of largest size. A coupling is the size of eQVzz/h, for the isotope's tabulated quadrupole moment Q (Stone, IAEA, INDC(NDS)-0833, 2021). A site's number counts its element's sites in the structure's order.", "Spin–orbit coupling is left out, which can move the gradients at and beside Pt. In our tests it moved some heavy elements' by next to nothing, and Bi's in Bi₂Se₃ by over half."], "caution": "Some of these results are doubtful; see the notes after them.", "structure": {"cell": {"a": 4.904, "b": 14.717, "c": 6.954}, "sites": [["Ca", "2a", 0, 0, 0], ["Ca", "4i", 0, 0.3337, 0], ["Ca", "4j", 0, 0.3292, 0.5], ["Y", "2d", 0, 0, 0.5], ["Pt", "4l", 0, 0.5, 0.2645], ["Pt", "8n", 0, 0.1612, 0.2523]], "relaxed_in": "r²SCAN", "starting_structure": "a calculated one from the Alexandria database"}, "values": {"sites": {"Ca1": {"Vzz_1e21_V_per_m2": 0.97, "asymmetry": 0.05, "isotope": "43Ca", "quadrupole_coupling_size_MHz": 0.959, "highest_NQR_line_MHz": 0.205}, "Ca2": {"Vzz_1e21_V_per_m2": 0.47, "asymmetry": 0.43, "isotope": "43Ca", "quadrupole_coupling_size_MHz": 0.468, "highest_NQR_line_MHz": 0.098}, "Ca3": {"Vzz_1e21_V_per_m2": 0.2, "asymmetry": 0.43, "isotope": "43Ca", "quadrupole_coupling_size_MHz": 0.193, "highest_NQR_line_MHz": 0.04}, "Y": {"Vzz_1e21_V_per_m2": 0.46, "asymmetry": 0.86}, "Pt1": {"Vzz_1e21_V_per_m2": 2.71, "asymmetry": 0.95, "Vzz_axis": "along a"}, "Pt2": {"Vzz_1e21_V_per_m2": 2.27, "asymmetry": 0.82, "Vzz_axis": "along its bonds to Ca and Y"}}}, "ground_state": {"method": "r²SCAN", "program": "dft", "energy_above_hull_meV_per_atom": 27, "magnetic_order": "none"}, "notes_on_the_results": {"notes": ["At Pt1, a coarser mesh of k-points changes the gradient by 11%.", "At Pt2, a coarser mesh of k-points changes the gradient by 12%.", "By Löwdin's projections in the DFT code, Pt1's d orbitals hold 9.19 electrons, and dxy + dx²−y² − (dxz + dyz)/2 − dz² is +0.04, with z along the axis of Vzz; Pt2's d orbitals hold 9.21 electrons, and dxy + dx²−y² − (dxz + dyz)/2 − dz² is +0.03, with z along the axis of Vzz. These counts move charge from anions to cations, so they compare only between sites with like neighbours, and to about 0.03 electron. A positive imbalance makes Vzz more positive, but uneven p orbitals, which aren't counted, often outweigh it.", "The gradient at Pt1 and Pt2 is what is left of large parts that cancel.", "At Ca1, Ca2, Ca3 and Y, a coarser mesh of k-points may change the gradient by up to a quarter, or by 0.04 × 10²¹ V/m² where it is small.", "We haven't compared a gradient at Pt1 and Pt2 with measurement, so the known error doesn't cover it.", "Where the asymmetry is near 1, Vzz's sign and axis say little."]}, "run_times": {"this_property": ["r²SCAN single point with electric field gradients (12 atoms, 756 k-points): 2.2 min on 4 vCPUs (Intel Xeon).", "r²SCAN single point with electric field gradients on a coarser k-mesh as a check (12 atoms, 360 k-points): 45 s on 4 vCPUs (Intel Xeon).", "r²SCAN single point (12 atoms, 360 k-points): 16 s on 16 vCPUs (AMD EPYC).", "Together these used 16 vCPU-minutes."]}}